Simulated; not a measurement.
{"series": "On α-AlF₃(01-12) with one added AlF₃ unit, one Al atom takes one OiPr after another", "what_changes": "their number", "about": "These values are gathered from the members' own records, and the series may have further members that aren't given here. A pair of members is compared in the methods that have both. The methods disagree on it if two put it in opposite orders, each by more than any stated margin, and it's otherwise too close to tell if one is within that margin. Signs are counted likewise. A percentage is null where the mean size is within the margin. Agreement between methods doesn't show that they're right.", "quantities": [{"quantity": "the energy to take up the last ligand from its acid, in eV", "methods_and_checks": ["A model of a step in thermal atomic layer etching. Materials and reagents are varied systematically, so this pair needn't be a known or workable etch. Each value is the energy of its equation's right side less the left, so a large positive one is a very unfavourable step. What isn't in square brackets is a gas. Each gas is the one written molecule, though some would condense or form dimers, as those of Al and Ga do strongly. Plane-wave PAW DFT, with no zero-point terms. Learned potentials proposed the structures, r²SCAN+rVV10 converged them, and any other method is a single point on those. RPBE has no dispersion term, so can put a state that dispersion binds, as it does a large adsorbed molecule, far too high. This sort missed our check against the temperatures at which chlorosilanes and TiCl₄ begin to etch fluoride powders, which tests only an order. Over 17 cases, the energy of an atom's whole removal from one flat face in r²SCAN+rVV10 put 28 of 38 like pairs (74%) in the measured order, where the mark was 75% and chance gives 50%. Those cases rest on seven slabs, and no other ligand or sort of surface was tested. With two or more ligands on the atom, one search alone can miss a far lower form. "], "members": [{"member": "1", "note": "[surface] + iPrOH → [Al with 1 OiPr] + HF. OiPr is isopropoxide.", "r²SCAN+rVV10": -0.15, "HSE06-D3(BJ)": -0.17, "rev-vdW-DF2": -0.14, "RPBE": 0.48, "ωB97M-V": -0.22}, {"member": "2", "note": "[Al with 1 OiPr] + iPrOH → [Al with 2 OiPr] + HF. OiPr is isopropoxide.", "r²SCAN+rVV10": -0.09, "HSE06-D3(BJ)": -0.1, "rev-vdW-DF2": -0.08, "RPBE": 0.67, "ωB97M-V": -0.18}, {"member": "3", "note": "[Al with 2 OiPr] + iPrOH → [Al with 3 OiPr] + HF. OiPr is isopropoxide.", "r²SCAN+rVV10": 0.29, "HSE06-D3(BJ)": 0.25, "rev-vdW-DF2": 0.29, "RPBE": 1.09, "ωB97M-V": 0.19}], "agreement": {"margin": 0.03, "all methods but RPBE": {"on_each_member's_sign": {"agree": 3, "disagree": 0}, "on_each_pair's_order": {"agree": 3, "disagree": 0}}, "all methods": {"on_each_member's_sign": {"agree": 1, "disagree": 2}, "on_each_pair's_order": {"agree": 3, "disagree": 0}}, "HSE06-D3(BJ) against r²SCAN+rVV10": {"on_each_member's_sign": {"agree": 3, "disagree": 0}, "on_each_pair's_order": {"agree": 3, "disagree": 0}, "mean_difference": -0.0233, "mean_absolute_difference_as_percent_of_the_mean_size": 13.2, "mean_absolute_difference_in_changes_between_members_as_percent_of_their_mean_size": 6.8}, "rev-vdW-DF2 against r²SCAN+rVV10": {"on_each_member's_sign": {"agree": 3, "disagree": 0}, "on_each_pair's_order": {"agree": 3, "disagree": 0}, "mean_difference": 0.00667, "mean_absolute_difference_as_percent_of_the_mean_size": 3.8, "mean_absolute_difference_in_changes_between_members_as_percent_of_their_mean_size": 2.3}, "ωB97M-V against r²SCAN+rVV10": {"on_each_member's_sign": {"agree": 3, "disagree": 0}, "on_each_pair's_order": {"agree": 3, "disagree": 0}, "mean_difference": -0.0867, "mean_absolute_difference_as_percent_of_the_mean_size": 49.1, "mean_absolute_difference_in_changes_between_members_as_percent_of_their_mean_size": 6.8}, "RPBE against r²SCAN+rVV10": {"on_each_member's_sign": {"agree": 1, "disagree": 2}, "on_each_pair's_order": {"agree": 3, "disagree": 0}, "mean_difference": 0.73, "mean_absolute_difference_as_percent_of_the_mean_size": 413.2, "mean_absolute_difference_in_changes_between_members_as_percent_of_their_mean_size": 38.6}}}, {"quantity": "the energy for the atom to leave with its ligands, in eV", "methods_and_checks": ["A model of a step in thermal atomic layer etching. Materials and reagents are varied systematically, so this pair needn't be a known or workable etch. Each value is the energy of its equation's right side less the left, so a large positive one is a very unfavourable step. What isn't in square brackets is a gas. Each gas is the one written molecule, though some would condense or form dimers, as those of Al and Ga do strongly. Plane-wave PAW DFT, with no zero-point terms. Learned potentials proposed the structures, r²SCAN+rVV10 converged them, and any other method is a single point on those. RPBE has no dispersion term, so can put a state that dispersion binds, as it does a large adsorbed molecule, far too high. This sort missed our check against the temperatures at which chlorosilanes and TiCl₄ begin to etch fluoride powders, which tests only an order. Over 17 cases, the energy of an atom's whole removal from one flat face in r²SCAN+rVV10 put 28 of 38 like pairs (74%) in the measured order, where the mark was 75% and chance gives 50%. Those cases rest on seven slabs, and no other ligand or sort of surface was tested. With two or more ligands on the atom, one search alone can miss a far lower form. "], "members": [{"member": "1", "note": "[Al with 1 OiPr] → [vacancy] + AlF₂(OiPr).", "r²SCAN+rVV10": 4.13, "HSE06-D3(BJ)": 3.79, "rev-vdW-DF2": 3.44, "RPBE": 1.87, "ωB97M-V": 3.98}, {"member": "2", "note": "[Al with 2 OiPr] → [vacancy] + AlF(OiPr)₂.", "r²SCAN+rVV10": 4.71, "HSE06-D3(BJ)": 4.35, "rev-vdW-DF2": 3.99, "RPBE": 1.8, "ωB97M-V": 4.63}, {"member": "3", "note": "[Al with 3 OiPr] → [vacancy] + Al(OiPr)₃.", "r²SCAN+rVV10": 4.95, "HSE06-D3(BJ)": 4.59, "rev-vdW-DF2": 4.2, "RPBE": 1.34, "ωB97M-V": 4.94}], "agreement": {"margin": 0.03, "all methods but RPBE": {"on_each_member's_sign": {"agree": 3, "disagree": 0}, "on_each_pair's_order": {"agree": 3, "disagree": 0}}, "all methods": {"on_each_member's_sign": {"agree": 3, "disagree": 0}, "on_each_pair's_order": {"agree": 0, "disagree": 3}}, "HSE06-D3(BJ) against r²SCAN+rVV10": {"on_each_member's_sign": {"agree": 3, "disagree": 0}, "on_each_pair's_order": {"agree": 3, "disagree": 0}, "mean_difference": -0.353, "mean_absolute_difference_as_percent_of_the_mean_size": 7.7, "mean_absolute_difference_in_changes_between_members_as_percent_of_their_mean_size": 2.4}, "rev-vdW-DF2 against r²SCAN+rVV10": {"on_each_member's_sign": {"agree": 3, "disagree": 0}, "on_each_pair's_order": {"agree": 3, "disagree": 0}, "mean_difference": -0.72, "mean_absolute_difference_as_percent_of_the_mean_size": 15.7, "mean_absolute_difference_in_changes_between_members_as_percent_of_their_mean_size": 7.3}, "ωB97M-V against r²SCAN+rVV10": {"on_each_member's_sign": {"agree": 3, "disagree": 0}, "on_each_pair's_order": {"agree": 3, "disagree": 0}, "mean_difference": -0.08, "mean_absolute_difference_as_percent_of_the_mean_size": 1.7, "mean_absolute_difference_in_changes_between_members_as_percent_of_their_mean_size": 17.1}, "RPBE against r²SCAN+rVV10": {"on_each_member's_sign": {"agree": 3, "disagree": 0}, "on_each_pair's_order": {"agree": 0, "disagree": 3}, "mean_difference": -2.93, "mean_absolute_difference_as_percent_of_the_mean_size": 63.7, "mean_absolute_difference_in_changes_between_members_as_percent_of_their_mean_size": 164.6}}}, {"quantity": "the energy of the whole removal from this site, in eV", "methods_and_checks": ["A model of a step in thermal atomic layer etching. Materials and reagents are varied systematically, so this pair needn't be a known or workable etch. Each value is the energy of its equation's right side less the left, so a large positive one is a very unfavourable step. What isn't in square brackets is a gas. Each gas is the one written molecule, though some would condense or form dimers, as those of Al and Ga do strongly. Plane-wave PAW DFT, with no zero-point terms. Learned potentials proposed the structures, r²SCAN+rVV10 converged them, and any other method is a single point on those. RPBE has no dispersion term, so can put a state that dispersion binds, as it does a large adsorbed molecule, far too high. This sort missed our check against the temperatures at which chlorosilanes and TiCl₄ begin to etch fluoride powders, which tests only an order. Over 17 cases, the energy of an atom's whole removal from one flat face in r²SCAN+rVV10 put 28 of 38 like pairs (74%) in the measured order, where the mark was 75% and chance gives 50%. Those cases rest on seven slabs, and no other ligand or sort of surface was tested. With two or more ligands on the atom, one search alone can miss a far lower form. "], "members": [{"member": "1", "note": "[surface] + iPrOH → [vacancy] + AlF₂(OiPr) + HF.", "r²SCAN+rVV10": 3.98, "HSE06-D3(BJ)": 3.62, "rev-vdW-DF2": 3.3, "RPBE": 2.35, "ωB97M-V": 3.76}, {"member": "2", "note": "[surface] + 2 iPrOH → [vacancy] + AlF(OiPr)₂ + 2 HF.", "r²SCAN+rVV10": 4.47, "HSE06-D3(BJ)": 4.08, "rev-vdW-DF2": 3.77, "RPBE": 2.95, "ωB97M-V": 4.23}, {"member": "3", "note": "[surface] + 3 iPrOH → [vacancy] + Al(OiPr)₃ + 3 HF.", "r²SCAN+rVV10": 5.0, "HSE06-D3(BJ)": 4.58, "rev-vdW-DF2": 4.28, "RPBE": 3.57, "ωB97M-V": 4.73}], "agreement": {"margin": 0.03, "all methods but RPBE": {"on_each_member's_sign": {"agree": 3, "disagree": 0}, "on_each_pair's_order": {"agree": 3, "disagree": 0}}, "all methods": {"on_each_member's_sign": {"agree": 3, "disagree": 0}, "on_each_pair's_order": {"agree": 3, "disagree": 0}}, "HSE06-D3(BJ) against r²SCAN+rVV10": {"on_each_member's_sign": {"agree": 3, "disagree": 0}, "on_each_pair's_order": {"agree": 3, "disagree": 0}, "mean_difference": -0.39, "mean_absolute_difference_as_percent_of_the_mean_size": 8.7, "mean_absolute_difference_in_changes_between_members_as_percent_of_their_mean_size": 5.9}, "rev-vdW-DF2 against r²SCAN+rVV10": {"on_each_member's_sign": {"agree": 3, "disagree": 0}, "on_each_pair's_order": {"agree": 3, "disagree": 0}, "mean_difference": -0.7, "mean_absolute_difference_as_percent_of_the_mean_size": 15.6, "mean_absolute_difference_in_changes_between_members_as_percent_of_their_mean_size": 3.9}, "ωB97M-V against r²SCAN+rVV10": {"on_each_member's_sign": {"agree": 3, "disagree": 0}, "on_each_pair's_order": {"agree": 3, "disagree": 0}, "mean_difference": -0.243, "mean_absolute_difference_as_percent_of_the_mean_size": 5.4, "mean_absolute_difference_in_changes_between_members_as_percent_of_their_mean_size": 4.9}, "RPBE against r²SCAN+rVV10": {"on_each_member's_sign": {"agree": 3, "disagree": 0}, "on_each_pair's_order": {"agree": 3, "disagree": 0}, "mean_difference": -1.53, "mean_absolute_difference_as_percent_of_the_mean_size": 34.1, "mean_absolute_difference_in_changes_between_members_as_percent_of_their_mean_size": 19.6}}}, {"quantity": "the energy of the whole removal from the bulk crystal, in eV", "methods_and_checks": ["A model of a step in thermal atomic layer etching. Materials and reagents are varied systematically, so this pair needn't be a known or workable etch. Each value is the energy of its equation's right side less the left, so a large positive one is a very unfavourable step. What isn't in square brackets is a gas. Each gas is the one written molecule, though some would condense or form dimers, as those of Al and Ga do strongly. Plane-wave PAW DFT, with no zero-point terms. Learned potentials proposed the structures, r²SCAN+rVV10 converged them, and any other method is a single point on those. RPBE has no dispersion term, so can put a state that dispersion binds, as it does a large adsorbed molecule, far too high. This sort missed our check against the temperatures at which chlorosilanes and TiCl₄ begin to etch fluoride powders, which tests only an order. Over 17 cases, the energy of an atom's whole removal from one flat face in r²SCAN+rVV10 put 28 of 38 like pairs (74%) in the measured order, where the mark was 75% and chance gives 50%. Those cases rest on seven slabs, and no other ligand or sort of surface was tested. With two or more ligands on the atom, one search alone can miss a far lower form. "], "members": [{"member": "1", "note": "[Al's share of the crystal] + iPrOH → AlF₂(OiPr) + HF.", "r²SCAN+rVV10": 3.9, "HSE06-D3(BJ)": 3.57, "rev-vdW-DF2": 3.28, "RPBE": 2.34, "ωB97M-V": 3.7}, {"member": "2", "note": "[Al's share of the crystal] + 2 iPrOH → AlF(OiPr)₂ + 2 HF.", "r²SCAN+rVV10": 4.39, "HSE06-D3(BJ)": 4.03, "rev-vdW-DF2": 3.75, "RPBE": 2.94, "ωB97M-V": 4.17}, {"member": "3", "note": "[Al's share of the crystal] + 3 iPrOH → Al(OiPr)₃ + 3 HF.", "r²SCAN+rVV10": 4.92, "HSE06-D3(BJ)": 4.52, "rev-vdW-DF2": 4.25, "RPBE": 3.57, "ωB97M-V": 4.67}], "agreement": {"margin": 0.03, "all methods but RPBE": {"on_each_member's_sign": {"agree": 3, "disagree": 0}, "on_each_pair's_order": {"agree": 3, "disagree": 0}}, "all methods": {"on_each_member's_sign": {"agree": 3, "disagree": 0}, "on_each_pair's_order": {"agree": 3, "disagree": 0}}, "HSE06-D3(BJ) against r²SCAN+rVV10": {"on_each_member's_sign": {"agree": 3, "disagree": 0}, "on_each_pair's_order": {"agree": 3, "disagree": 0}, "mean_difference": -0.363, "mean_absolute_difference_as_percent_of_the_mean_size": 8.3, "mean_absolute_difference_in_changes_between_members_as_percent_of_their_mean_size": 6.9}, "rev-vdW-DF2 against r²SCAN+rVV10": {"on_each_member's_sign": {"agree": 3, "disagree": 0}, "on_each_pair's_order": {"agree": 3, "disagree": 0}, "mean_difference": -0.643, "mean_absolute_difference_as_percent_of_the_mean_size": 14.6, "mean_absolute_difference_in_changes_between_members_as_percent_of_their_mean_size": 4.9}, "ωB97M-V against r²SCAN+rVV10": {"on_each_member's_sign": {"agree": 3, "disagree": 0}, "on_each_pair's_order": {"agree": 3, "disagree": 0}, "mean_difference": -0.223, "mean_absolute_difference_as_percent_of_the_mean_size": 5.1, "mean_absolute_difference_in_changes_between_members_as_percent_of_their_mean_size": 4.9}, "RPBE against r²SCAN+rVV10": {"on_each_member's_sign": {"agree": 3, "disagree": 0}, "on_each_pair's_order": {"agree": 3, "disagree": 0}, "mean_difference": -1.45, "mean_absolute_difference_as_percent_of_the_mean_size": 33.0, "mean_absolute_difference_in_changes_between_members_as_percent_of_their_mean_size": 20.6}}}]}